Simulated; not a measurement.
{"property": "core-level binding energies and their shifts (XPS)", "surface": "α-cristobalite SiO₂(101) with 4.9 single silanols per nm²", "species": "What this step leaves on the surface.", "step": "Next cycle's ligand exchange, on α-cristobalite SiO₂(101) with 4.9 single silanols per nm²: first GeCl₄ binds at O–H and loses Cl as HCl; then H₂O replaces the grafted group's Cl with OH, releasing HCl (three times); and in this step Hf(NMe₂)₄ binds at the grafted group's O–H and loses NMe₂ as HNMe₂", "equation": "Ge–O–H* + Hf(NMe₂)₄ → Ge–O–Hf(NMe₂)₃* + HNMe₂", "notation": "A star marks what is bound to the surface. The atoms before a grafted atom count the surface's hydrogens that its ligands have taken, and it may be bonded to more. NMe₂ is dimethylamido.", "molecules": ["GeCl₄, germanium tetrachloride", "H₂O, water", "Hf(NMe₂)₄, tetrakis(dimethylamido)hafnium (TDMAH)", "HNMe₂, dimethylamine"], "structure_from": "r²SCAN+rVV10 in our DFT code relaxed it, after a search with a learned potential. In that functional the step's energy is -1.51 eV, where a negative one is downhill. That doesn't show that the step occurs, and the product may have lower forms.", "series": ["Core levels after a step on α-cristobalite SiO₂(101) with 4.9 single silanols per nm²: first GeCl₄ binds at O–H and loses Cl as HCl; then H₂O replaces the grafted group's Cl with OH, releasing HCl (three times); and in this step M(NMe₂)₄ binds at the grafted group's O–H and loses NMe₂ as HNMe₂, changing the central atom M", "Core levels after a step on α-cristobalite SiO₂(101) with 4.9 single silanols per nm²: first GeCl₄ binds at O–H and loses Cl as HCl; then H₂O replaces the grafted group's Cl with OH, releasing HCl (three times); and in this step HfL₄ binds at the grafted group's O–H and loses L as HL, changing the ligand L", "Core levels after a step on α-cristobalite SiO₂(101) with 4.9 single silanols per nm², at a grafted M–OH: Hf(NMe₂)₄ binds at O–H and loses NMe₂ as HNMe₂, changing the hydroxide or amide that is grafted beneath"], "slab": "The slab was cut from the bulk crystal, with two sheets of tetrahedra. Its lowest layers are held at the bulk's places, and their cut bonds are capped with H. Its top was annealed with the learned potential PET-MAD-S 1.6, and r²SCAN+rVV10 then chose among several forms. Here its cell has 67 O, 32 Si, 35 H, Ge, Hf, 6 C and 3 N in all, on 1.63 nm², which makes 0.61 of the added species per nm².", "definition": "A binding energy is the energy that takes one electron out of that atom's core shell, with the other electrons relaxed and the nuclei held, as in the main line of an X-ray photoelectron spectrum (XPS). It counts from the clean face's vacuum level, with the substrate's own lines held where they are on the clean face, as spectra are aligned in practice. A measured spectrum counts from the sample's Fermi level, and so lies several eV lower, so it's the distances between the lines here, the substrate's included, that compare with one. A shift is this line less the other, so that a positive one is a higher binding energy. Its initial-state part is the change in the depth of the shell's Kohn–Sham level without a hole, and its final-state part is the rest, which is negative where the hole is better screened. Satellites, multiplets and vibrations are left out.", "method": "Plane-wave PAW DFT in VASP 6.6.1, in r²SCAN, HSE06 and PBEsol, all on that one structure, with a cutoff of 450 eV, real-space projectors, Gaussian smearing of 0.05 eV, the Γ point, and the Coulomb kernel cut off across the vacuum. The PAW files are O, Si_GW, H, Ge_d, Hf_sv_GW, C and N_GW. Each energy is the difference of two self-consistent total energies, with and without the hole (ΔSCF). The hole is spherical and has no spin, and the rest of the core is frozen. The runs have no spin. The electron leaves the slab. Our own classical correction turns the thin slab, with a hole in every cell, into a thick solid with one hole. It treats the hole as a charge in a layered dielectric (after Komsa and Pasquarello, Phys. Rev. Lett. 110, 095505, 2013), whose permittivity is the slab's own answer to a field in r²SCAN. With a hole the bands' fillings are held, with few or no empty bands, so VASP's warnings of too few bands and of their order are expected. The energy is minimised until a step gains under 3 meV, or for at most 16 steps (twice, if those still gain over 30), in PBEsol from the ground state's orbitals, and then in each other functional from the last one's. That aims at the state which grows out of the ground state, though where the hole pulls an empty level down, electrons can drift into it. Ge's 3d shell is in the valence, so a hole in its 3p shell stands in for one in 3d. Charges are Bader's, from critic2, and count the hole's own. They're only a rough guide to a shift, since a hole makes its atom's basin swell, and the border between two atoms of one element moves easily. So a species' gain of Bader electrons overstates what the hole draws from the slab, most of all where its atom is bonded to the surface. A bond here is a distance within about 0.4 Å of the sum of two covalent radii.", "scale": "The calculation gives only differences, so each functional is made to match one measured line of each element, which no shift depends on: Hf 4f7/2 at 14.2 eV from the Fermi level in hafnium (as given by the X-Ray Data Booklet), with HSE06 made to match r²SCAN on HfCl4 gas instead; Ge 3d5/2 at 36.85 eV in GeH4 gas (our estimate from the unresolved doublet's 36.9 eV in Perry and Jolly, 1973, on a later calibration); O 1s at 539.9 eV in H2O gas (as given by Ozaki et al., 2016); N 1s at 405.52 eV in NH3 gas (as given by Jana and Herbert, 2023); C 1s at 290.84 eV in CH4 gas (as given by Wang and Chong, 2025); Si 2p3/2 at 107.1 eV in SiH4 gas (our estimate from the 107.3 eV that Ozaki et al., 2016 give for Si 2p, which we take for the doublet's centre). ", "known_errors": "Our lab check was on OH, water and small molecules on oxides, half of them on TiO₂. r²SCAN missed 14 measured shifts between two lines of one element in one sample by 0.30 eV on average, or 11% of their mean size (HSE06 by 0.31 eV and PBEsol by 0.29 eV), and by 1.1 at most, and had the right sign in 14 of the 14 of 0.2 eV or more. It missed 4 distances between lines of unlike elements by 0.34 eV on average, or 0.16% (HSE06 by 0.26 eV and PBEsol by 0.53 eV), and by 0.5 at most. That met our own marks. It had no case like this one, with such a species on this sort of substrate, so these values' errors may be larger. A transition metal's own line in a compound is less sure: r²SCAN missed 6 measured shifts of Ti, Cr, Fe and Co between gases by 0.45 eV on average, or 18% (HSE06 by 0.30 eV). The scale of Hf is set in a metallic crystal, and carries over to other materials less well. On such scales r²SCAN's binding energies of gases were off from measurements by -0.1 to +0.1 eV for Sn, -1.2 to -0.3 eV for Ti, -1.1 to -0.3 eV for Cr, +0.3 to +0.4 eV for Fe and +0.2 to +0.9 eV for Co (at most 0.3%), and no other element was tested. A distance between such a line and another element's has that error too, and shifts between like compounds should be surer. On the molecules by which we chose the PAW files, r²SCAN's shifts differed on average from those of all-electron PySCF, whose whole core relaxes, by 0.04 eV for Hf (2%; 3 molecules; 0.25 eV in the final-state part alone), 0.04 eV for Ge (1%; 5 molecules; 0.10 eV in the final-state part alone), 0.03 eV for O (2%; 8 molecules; 0.05 eV in the final-state part alone), 0.04 eV for N (1%; 8 molecules; 0.02 eV in the final-state part alone), 0.05 eV for C (1%; 10 molecules; 0.03 eV in the final-state part alone) and 0.18 eV for Si (7%; 6 molecules; 0.11 eV in the final-state part alone). In tests on a few insulators and semiconductors, a line moved by 0.03 eV on average and 0.16 at most with the holes twice as far apart, at the same coverage (21 holes, in PBEsol); by 0.03 eV on average and 0.10 at most with a thicker slab (9 holes, in PBEsol); by 0.01 eV on average and 0.08 at most with a finer k-mesh (15 holes, in PBEsol); by 0.03 eV on average and 0.13 at most with a cutoff of 600 eV and exact projectors (9 holes, in r²SCAN). Between our thin slabs of one compound, the distance of the substrate's own lines from each other varies by up to about 0.4 eV (0.7 in SrTiO₃). No shift of a surface species from a free molecule was checked against measurements, and such a one also has the error of the face's vacuum level. The lines are for this coverage, and include the field of the species in the other cells. In three PBEsol tests outside metals, a quarter of the coverage moved a line by 0.14 to 0.37 eV, or 14 to 27% of the species' change to the vacuum level. A line also depends on its structure: bonds 0.02 Å shorter moved one molecule's Hf 4f by 0.22 eV.", "doubts_on_the_structure": ["Each line's atom is described by its bonds in the structure that was used."], "substrate": {"about": "Its own lines are of a hole on one atom near the clean slab's middle, which is only 4 Å under its outermost atoms, moved by their initial-state shifts to the mean of that element's atoms there.", "binding_energy_eV": {"Si 2p3/2": {"r²SCAN": 108.64, "HSE06": 108.69, "PBEsol": 108.4}, "O 1s": {"r²SCAN": 537.97, "HSE06": 537.95, "PBEsol": 537.94}}, "electronic_permittivity_in_the_slab's_middle_in_r²SCAN": 2.2, "change_of_the_vacuum_level_from_the_clean_face's_in_r²SCAN_eV": -0.12}, "lines": [{"line": "Hf 4f7/2", "atom": "Hf1", "which_is": "Hf in C6H20GeHfN3O3, bonded to 3 N and O, and to O of the surface", "atoms_like_it_with_itself": 1, "bond_lengths_ang": {"N": [2.03, 2.04, 2.09], "O": [2.03], "surface O": [2.38]}, "height_over_the_clean_face's_outermost_heavy_atom_ang": 2.1, "binding_energy_eV": {"r²SCAN": 20.82, "HSE06": 20.82, "PBEsol": 20.5}, "shifts": [{"from": "free Hf(NMe2)4's Hf bonded to 4 N", "eV": {"r²SCAN": 0.62, "HSE06": 0.64, "PBEsol": 0.58}, "initial-state_part_in_r²SCAN_eV": 1.07, "final-state_part_in_r²SCAN_eV": -0.45}], "in_r²SCAN": {"bader_charge_without_and_with_the_hole_e": [2.42, 2.45], "species'_gain_of_bader_electrons_with_the_hole": 0.11, "correction_for_the_hole's_images_already_included_eV": 2.32}}, {"line": "Ge 3d5/2", "atom": "Ge2", "which_is": "Ge in C6H20GeHfN3O3, bonded to 3 O, and to O of the surface", "atoms_like_it_with_itself": 1, "bond_lengths_ang": {"O": [1.74, 1.75, 1.76], "surface O": [1.74]}, "height_over_the_clean_face's_outermost_heavy_atom_ang": 1.2, "binding_energy_eV": {"r²SCAN": 37.27, "HSE06": 37.41, "PBEsol": 37.15}, "shifts": [{"from": "free GeCl4's Ge bonded to 4 Cl", "eV": {"r²SCAN": -2.15, "HSE06": -2.12, "PBEsol": -2.11}, "initial-state_part_in_r²SCAN_eV": -1.75, "final-state_part_in_r²SCAN_eV": -0.4}], "in_r²SCAN": {"bader_charge_without_and_with_the_hole_e": [2.47, 2.78], "species'_gain_of_bader_electrons_with_the_hole": 0.21, "correction_for_the_hole's_images_already_included_eV": 2.22}}, {"line": "O 1s", "atom": "O3", "which_is": "O in C6H20GeHfN3O3, bonded to Ge and Hf", "atoms_like_it_with_itself": 1, "bond_lengths_ang": {"Ge": [1.75], "Hf": [2.03]}, "hydrogen_bonds": ["accepted from O, 1.71 Å from the H"], "height_over_the_clean_face's_outermost_heavy_atom_ang": 1.0, "binding_energy_eV": {"r²SCAN": 536.3, "HSE06": 536.31, "PBEsol": 536.38}, "shifts": [{"from": "the substrate's own line", "eV": {"r²SCAN": -1.67, "HSE06": -1.64, "PBEsol": -1.56}, "initial-state_part_in_r²SCAN_eV": -0.66, "final-state_part_in_r²SCAN_eV": -1.01}, {"from": "free H2O's O bonded to 2 H", "eV": {"r²SCAN": -3.6, "HSE06": -3.59, "PBEsol": -3.52}, "initial-state_part_in_r²SCAN_eV": -0.08, "final-state_part_in_r²SCAN_eV": -3.52}], "in_r²SCAN": {"bader_charge_without_and_with_the_hole_e": [-1.29, -0.77], "species'_gain_of_bader_electrons_with_the_hole": 0.16, "correction_for_the_hole's_images_already_included_eV": 2.24}}, {"line": "N 1s", "atom": "N4", "which_is": "N in C6H20GeHfN3O3, bonded to 2 C and Hf", "atoms_like_it_with_itself": 3, "bond_lengths_ang": {"C": [1.45, 1.45], "Hf": [2.04]}, "height_over_the_clean_face's_outermost_heavy_atom_ang": 2.7, "binding_energy_eV": {"r²SCAN": 402.9, "HSE06": 402.96, "PBEsol": 403.08}, "shifts": [{"from": "free Hf(NMe2)4's N bonded to 2 C and Hf", "eV": {"r²SCAN": -0.05, "HSE06": -0.05, "PBEsol": -0.05}, "initial-state_part_in_r²SCAN_eV": 0.45, "final-state_part_in_r²SCAN_eV": -0.5}], "in_r²SCAN": {"bader_charge_without_and_with_the_hole_e": [-1.3, -1.2], "species'_gain_of_bader_electrons_with_the_hole": 0.08, "range_of_the_like_atoms'_initial-state_shifts_from_this_one_eV": [-0.04, 0.08], "correction_for_the_hole's_images_already_included_eV": 2.32}}, {"line": "C 1s", "atom": "C5", "which_is": "C in C6H20GeHfN3O3, bonded to 3 H and N", "atoms_like_it_with_itself": 6, "bond_lengths_ang": {"H": [1.09, 1.1, 1.1], "N": [1.46]}, "height_over_the_clean_face's_outermost_heavy_atom_ang": 4.1, "binding_energy_eV": {"r²SCAN": 290.6, "HSE06": 290.63, "PBEsol": 290.57}, "shifts": [{"from": "free Hf(NMe2)4's C bonded to 3 H and N (the mean of 8 such atoms, at 290.92 eV in r²SCAN, which lie from 290.85 to 290.98)", "eV": {"r²SCAN": -0.32, "HSE06": -0.31, "PBEsol": -0.33}, "initial-state_part_in_r²SCAN_eV": 0.24, "final-state_part_in_r²SCAN_eV": -0.56}], "in_r²SCAN": {"bader_charge_without_and_with_the_hole_e": [0.41, -0.76], "species'_gain_of_bader_electrons_with_the_hole": 0.08, "range_of_the_like_atoms'_initial-state_shifts_from_this_one_eV": [-0.12, 0.24], "correction_for_the_hole's_images_already_included_eV": 2.42}}, {"line": "O 1s", "atom": "O6", "which_is": "O in C6H20GeHfN3O3, bonded to H and Ge", "atoms_like_it_with_itself": 2, "bond_lengths_ang": {"H": [0.99], "Ge": [1.74]}, "hydrogen_bonds": ["donated to N, 1.96 Å from the H"], "height_over_the_clean_face's_outermost_heavy_atom_ang": 2.7, "binding_energy_eV": {"r²SCAN": 537.18, "HSE06": 537.19, "PBEsol": 537.16}, "shifts": [{"from": "the substrate's own line", "eV": {"r²SCAN": -0.8, "HSE06": -0.76, "PBEsol": -0.78}, "initial-state_part_in_r²SCAN_eV": -0.53, "final-state_part_in_r²SCAN_eV": -0.27}, {"from": "free H2O's O bonded to 2 H", "eV": {"r²SCAN": -2.72, "HSE06": -2.71, "PBEsol": -2.74}, "initial-state_part_in_r²SCAN_eV": 0.06, "final-state_part_in_r²SCAN_eV": -2.78}], "in_r²SCAN": {"bader_charge_without_and_with_the_hole_e": [-1.26, -0.76], "species'_gain_of_bader_electrons_with_the_hole": 0.14, "range_of_the_like_atoms'_initial-state_shifts_from_this_one_eV": [0.0, 0.32], "correction_for_the_hole's_images_already_included_eV": 2.3}}, {"line": "O 1s", "atom": "O7", "which_is": "surface O bonded to H and Si, and to Hf of the species", "atoms_like_it_with_itself": 1, "bond_lengths_ang": {"H": [0.97], "Si": [1.65], "species Hf": [2.38]}, "height_over_the_clean_face's_outermost_heavy_atom_ang": 0.1, "binding_energy_eV": {"r²SCAN": 538.92, "HSE06": 538.93, "PBEsol": 538.81}, "shifts": [{"from": "the substrate's own line", "eV": {"r²SCAN": 0.95, "HSE06": 0.98, "PBEsol": 0.86}, "initial-state_part_in_r²SCAN_eV": 0.87, "final-state_part_in_r²SCAN_eV": 0.08}], "in_r²SCAN": {"bader_charge_without_and_with_the_hole_e": [-1.49, -0.91], "correction_for_the_hole's_images_already_included_eV": 2.16}}, {"line": "O 1s", "atom": "O8", "which_is": "surface O bonded to Si, and to Ge of the species", "atoms_like_it_with_itself": 1, "bond_lengths_ang": {"Si": [1.6], "species Ge": [1.74]}, "height_over_the_clean_face's_outermost_heavy_atom_ang": -0.1, "binding_energy_eV": {"r²SCAN": 537.35, "HSE06": 537.36, "PBEsol": 537.35}, "shifts": [{"from": "the substrate's own line", "eV": {"r²SCAN": -0.62, "HSE06": -0.59, "PBEsol": -0.59}, "initial-state_part_in_r²SCAN_eV": -0.27, "final-state_part_in_r²SCAN_eV": -0.35}], "in_r²SCAN": {"bader_charge_without_and_with_the_hole_e": [-1.48, -0.83], "correction_for_the_hole's_images_already_included_eV": 2.14}}], "agreement_of_the_functionals": {"shifts_whose_sign_they_agree_on": 9, "shifts_whose_sign_they_disagree_on": 0, "other_shifts_within_0.1_eV_of_zero_in_one_or_more": 1, "their_mean_span": "0.05 eV, or 4% of the shifts' mean size"}, "clean_face's_top_atoms'_binding_energies_in_r²SCAN_eV": ["O bonded to H and Si, 0.3 Å deep: 538.52", "O bonded to 2 Si, 1.3 Å deep: 538.13", "O bonded to 2 Si, 1.9 Å deep: 538.04", "O bonded to 2 Si, 2.9 Å deep: 537.98"], "structure": {"about": "In Å, with z along the outward normal. The atoms with lines are numbered, and the rest of the species and the slab's nearest atoms follow.", "cell_ang": [[12.857, 0.0, 0.0], [-2.052, 12.692, 0.0], [0.0, 0.0, 24.0]], "atoms": ["Hf1 0.00 0.00 0.00", "Ge2 -3.16 -0.46 -0.95", "O3 -1.66 0.42 -1.10", "N4 0.71 -1.83 0.53", "C5 -2.04 1.41 1.94", "O6 -3.16 -1.39 0.52", "O7 0.81 -0.80 -2.09", "O8 -3.28 -1.57 -2.29", "O -4.51 0.68 -1.01", "H -4.12 1.53 -1.31", "H -2.51 -0.92 1.11", "C 2.13 -2.12 0.46", "C -0.05 -2.99 0.95", "H 2.53 -2.43 1.44", "H 2.35 -2.94 -0.25", "H 2.70 -1.25 0.13", "H 0.10 -3.83 0.26", "H -1.12 -2.77 0.98", "H 0.26 -3.33 1.95", "C -0.74 -0.24 3.04", "N -1.12 0.30 1.74", "H -0.04 -1.07 2.92", "H -1.62 -0.61 3.59", "H -0.26 0.52 3.67", "H -2.38 1.82 0.98", "H -2.93 1.10 2.49", "H -1.58 2.23 2.50", "C 0.66 2.89 -0.05", "N 1.26 1.57 -0.20", "C 2.69 1.67 -0.40", "H -0.42 2.82 0.08", "H 1.06 3.42 0.83", "H 0.85 3.51 -0.93", "H 3.13 0.70 -0.64", "H 2.93 2.34 -1.24", "H 3.20 2.06 0.49", "H 0.84 -1.77 -2.07", "Si -3.03 -1.86 -3.84", "Si 1.02 -0.08 -3.56", "H -2.21 1.93 -1.67", "O -2.87 2.60 -1.97", "H -6.03 1.33 -1.79", "H 1.97 -4.23 -2.15", "O -4.44 -2.27 -4.51", "O 1.16 -1.25 -4.66", "O -2.06 -3.15 -4.01", "O 2.33 0.85 -3.46", "O -0.26 0.82 -3.91", "O -6.53 1.88 -2.42", "O -2.35 -0.63 -4.66", "O 4.26 -4.01 -2.11", "O 1.07 -4.18 -2.51", "O 3.43 3.19 -4.06", "O 2.83 5.24 -2.47", "Si -2.70 3.18 -3.47", "H 3.73 5.21 -2.14", "Si 3.31 1.63 -4.48", "O 1.05 4.25 -4.21", "O -5.74 -0.06 -4.05", "H 4.68 -4.85 -1.89"]}, "run_times": ["the ground state of a slab in VASP, in PBEsol and then r²SCAN and then HSE06, with its answer to a field (145 atoms): 2,268 s on 16 vCPUs (AMD EPYC).", "a core hole of a slab in VASP, in PBEsol and then r²SCAN and then HSE06, 8 runs (145 atoms): 1,016 to 1,575 s each on 16 vCPUs (AMD EPYC, Intel Xeon)."]}